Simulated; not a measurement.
{"formula": "Zr2Ir2Ge", "space_group": "C2/c", "property": "optical response and colour of a metal", "method": {"name": "r²SCAN", "program": "dft", "known_error": "In our tests on 21 metals, its reflectance near 633 nm missed the measured one by 4 percentage points in the median, but by 19 to 28 in copper, TiN and AuAl₂, and in an earlier test by 38 in VN."}, "notes": ["The spectrum is that of independent particles, without local fields or spin–orbit coupling. The free electrons' damping isn't calculated, but taken as 0.1 eV. The transitions between bands are smeared by 0.1 eV, and their lifetimes, which would smooth peaks and dips, are left out.", "A reflectance is a flat surface's at normal incidence, and the colour is that of its mirror reflection in daylight. They and ε are means over polarisations. The film is free-standing and has that mean ε, and the sunlight is AM1.5G. The sphere is far smaller than the wavelength, and a value for a range is a mean over photon energy.", "The lowest plasmon is taken as the first energy at which ε₁ rises through zero with an ε₂ under 2, or under 5 if that zero is sharp. The strongest peak of energy loss can lie far higher. Over 8 eV ε₁ often grazes zero, so the plasmon can be many eV wide, and another zero could have counted. Its energy hasn't been tested against measurement."], "values": {"unscreened_plasma_energy_of_free_electrons_eV": 2.53, "least_unscreened_plasma_energy_over_polarisations_eV": 1.95, "polarisation_of_plasmon_and_onset": "in the direction in which the crystal conducts best", "lowest_plasmon_eV": 18.81, "interband_onset_eV": null, "reflectance_percent": {"450 nm": 50, "550 nm": 50, "633 nm": 53, "650 nm": 53}, "permittivity_at_633_nm": {"ε1": 4.3, "ε2": 22}, "interband_ε2": {"0.5 eV": 78, "0.75 eV": 56, "1 eV": 42, "1.25 eV": 30, "1.5 eV": 24, "2 eV": 22, "3 eV": 18, "5 eV": 12}, "colour_CIELAB": {"L*": 76, "a*": 2, "b*": 1, "C*": 2}, "sunlight_absorbed_by_an_opaque_piece_percent": 44, "daylight_through_a_10_nm_film_percent": 22, "width_of_hyperbolic_range_eV": 0.0, "absorption_of_a_small_sphere_in_water_um2_per_um3": {"400 to 700 nm": 12, "700 to 1350 nm": 4.8}, "mean_interband_ε2_from_800_to_2500_nm": 43}, "structure": {"cell": {"a": 9.509, "b": 5.604, "c": 6.917, "beta": 107.27}, "sites": [["Zr", "8f", 0.1586, 0.1186, 0.1552], ["Ir", "8f", 0.1269, 0.3855, 0.48], ["Ge", "4e", 0, 0.7208, 0.25]], "relaxed_in": "r²SCAN", "starting_structure": "a calculated one from the Alexandria database"}, "ground_state": {"method": "r²SCAN", "program": "dft", "energy_above_hull_meV_per_atom": 80, "magnetic_order": "none"}, "notes_on_the_results": {"notes": ["The free electrons' plasma energy is 2.53 eV (2.9 at 4° from c, 2.6 along b and 2.0 nearly perpendicular to the bc plane). The plasmon is given for light polarised in the direction in which the crystal conducts best. That polarisation's ε₁ first rises through zero at 0.41 eV, but with an ε₂ of 121 that is too damped to count as a plasmon. The lowest zero that is sharp, or has little loss, is the plasmon at 18.81 eV.", "For light polarised in the direction in which the crystal conducts best, the ε₂ of the transitions between bands is already over 1 at 0.3 eV, the lowest energy that is looked at, so no onset is given. A clear window, in which it stays under 1 just above the plasmon, is looked for only where the plasmon lies under 5 eV.", "At 633 nm, depending on the polarisation, the reflectance runs from 52 to 55%, a contrast of 3 points.", "The absorption of a small sphere of it in water has no strong, clear peak between 0.5 and 5 eV, but rises to 43 μm² per μm³ by 5 eV. The sphere's plasmon needs ε₁ near −3.5 and a small ε₂.", "From 0.3 eV, the lowest energy that is looked at, to 1.49 eV, ε₁ is negative for one polarisation and positive for another, and that is the widest of several such stretches. But to count as hyperbolic it has to be larger in size than ε₂ in both, and no such range is 0.05 eV wide. Within that stretch it comes nearest at 1.07 eV, where ε is −13 + 44i at 23° from c and 10 + 36i at 40° from a."]}, "run_times": {"this_property": ["r²SCAN single point with independent-particle optics (10 atoms, 384 k-points, 166 bands, k·p interpolation between the k-points): 52 s on 16 vCPUs (AMD EPYC)."]}}